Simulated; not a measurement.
{"formula": "CaSnF6", "space_group": "Fm-3m", "property": "point defect", "of": {"defect": "Ca on Sn's site"}, "method": {"name": "r²SCAN supercell at one k-point, searched from several starting structures in PBEsol, corrected for its size, and set against HSE06's band edges", "program": "VASP 6.6.1, with our DFT code for the band edges and the permittivity, and pydefect 0.10.1 for the correction", "known_error": "This sort of defect wasn't checked systematically, but donors' levels deeper than 0.1 eV were 0.4 eV from measured ones on average, and anion vacancies' 0.6 eV; formation energies were 0.5 eV off for Schottky and Frenkel pairs, nearly all in halides, and a like calculation of neutral oxygen vacancies was 0.8 eV off."}, "notes": ["Each charge's spin was chosen at a k-point that splits degenerate levels, and in PBEsol unless another came close there, so a higher one may be the true one. Only the nearest neighbours are listed, so longer bonds may be left out.", "The remaining notes are on the crystal's structure and ground state.", "The gap of a halide in r²SCAN is typically 25 to 35% too narrow, by our tests."], "caution": "Some of these results are doubtful; see the notes after them.", "structure": {"cell": {"a": 8.427}, "sites": [["Ca", "4a", 0, 0, 0], ["Sn", "4b", 0.5, 0.5, 0.5], ["F", "24e", 0.2664, 0, 0]], "relaxed_in": "r²SCAN", "starting_structure": "a calculated one from the Materials Project"}, "values": {"stable_charges": null, "transition_levels": null, "formation_energy_with_fermi_level_at_valence_band_top_eV": null, "formation_energy_with_fermi_level_in_mid_gap_eV": null}, "ground_state": {"method": "r²SCAN", "program": "our DFT code", "energy_above_hull_meV_per_atom": 0, "magnetic_order": "none"}, "notes_on_the_results": {"notes": ["Charges from +4 to −2 were calculated, in a supercell of 48 atoms whose images lie 10.3 Å apart. There, at one mean-value k-point, away from Γ, VASP relaxed 26 defect structures with PBEsol, and then, with r²SCAN, the best at each charge that the defect held. A relaxation stops, often at its first step in the second functional, once it is predicted to gain under 4 meV more in the first or 8 meV in the second, and that gain is counted. One that runs out of steps may have up to 50 meV left. The size correction (after Kumagai and Oba) uses a static permittivity of 4.4.", "The band edges are HSE06's, by our DFT code, 8.1 eV apart. Aligned by the mean electrostatic potential, HSE06's valence-band top lies 1.12 eV below r²SCAN's, and its conduction-band bottom 0.28 eV above r²SCAN's, whose gap is 6.69 eV with the supercell's settings. These values leave out spin–orbit coupling, which hardly changes the ground state's gap. Unless it is said below, a deep level stays put while those edges move, so its depth changes by that edge's shift.", "The defect's levels aren't settled, since at a charge of 0 a run didn't finish or didn't settle, and at a charge of +4, +3, +2 and +1 the whole cell rearranged. Started from the same rearrangement, the perfect supercell gains nothing that matters in PBEsol, so the rearrangement is the defect's own, and reaches too far for this cell.", "The study goes on without counting those runs of the defect, so none of the numbers below is settled. That leaves no calculated state at a charge of +4, +3 and +2, though one there may be stable. It may lie far lower, so any formation energy below may be far too high, and any charge beyond those that were calculated is a guess. As the Fermi level rises through the gap, the defect's charge goes from +1 to 0, then −1, then −2. (+1/0) lies 1.55 eV above the valence-band top and 6.55 eV below the conduction-band bottom. (0/−1) lies 3.36 eV above the valence-band top and 4.73 eV below the conduction-band bottom. (−1/−2) lies 4.05 eV above the valence-band top and 4.04 eV below the conduction-band bottom.", "At a charge of −2, it has 6 F at 2.18 Å, where Sn had 6 F at 1.97 Å. At a charge of −1, with one unpaired electron and 96% of the atoms' spin on six F, it has 6 F at 2.17 Å, where Sn had 6 F at 1.97 Å. At a charge of 0, with two unpaired electrons and 97% of the atoms' spin on four F, it has 6 F at 2.11 to 2.30 Å, where Sn had 6 F at 1.97 Å, and 4 F atoms have moved 0.8 to 0.9 Å off their sites. At a charge of +1, with three unpaired electrons and 97% of the atoms' spin on six F, it has 6 F at 2.23 Å, where Sn had 6 F at 1.97 Å, and 6 F atoms have moved 0.9 to 1.0 Å off their sites.", "Formation energy, not settled: 4.11 eV with the Fermi level in mid-gap (3.24 eV at the valence-band top and −3.98 eV at the conduction-band bottom), under the conditions of growth that favour the defect most, with chemical potentials, counted from the elements at 0 K, of −10.55 eV for Ca and −9.45 eV for Sn, in equilibrium with F₂ gas at 1000 K and 1 bar and solid CaF₂ from the Materials Project. Under the conditions that favour it least, it costs 4.61 eV more. Where the energy is below zero, the defect would form until it had moved the Fermi level.", "At a charge of −2 the defect can capture a hole from the valence-band top, which frees 4.05 eV. Its luminescence isn't settled, since its levels aren't, so these numbers are only for information. The atoms then move, by 1.6 amu^½ Å in mass-weighted distance, and give 0.84 eV to phonons, so the emission peaks at 3.21 eV. Of that relaxation, 0.62 eV is the correction for the cell's size, mostly for the ions' polarisation beyond it. The motion and its forces are only those within the cell. By the forces that set off that motion, the phonons' mean energy is 59 meV, and so the Huang–Rhys factor is 14. That makes the band 0.52 eV wide at half its height in the cold, and 0.58 eV at 300 K. The two states' parabolas cross 3.1 eV up, which is the classical barrier to capture without light. Any error in HSE06's gap passes into these energies.", "At a charge of +4, +3, +2, +1 and 0 at least one starting structure didn't settle, or rearranged the whole cell, and is left out. Not every starting structure settled in the search for a distortion that traps a hole at a charge of −2, so a lower state at a charge of −1 may have been missed.", "These further numbers aren't settled. States at a charge of +4, +3, +2 and +1 aren't counted, since the whole cell rearranged. If they are counted, then by r²SCAN's own states, at +4, +3, +2, +1, 0, −1 and −2, (+3/+2) lies 0.52 eV above the valence-band top, (+2/0) lies 1.68 eV above the valence-band top, the uncounted state at a charge of +4 misses being stable by 0.47 eV and the uncounted state at a charge of +1 misses being stable by 0.00 eV. At a charge of −1 the search for a trapped hole found one that is bound by 6.05 eV, but without the hole that structure relaxes in PBEsol to 0.18 eV below the counted one at −2. The distortion that traps the hole costs 1.90 eV, so that its light would peak at 0.14 eV.", "Another form of this crystal is 2 meV per atom lower, so this one may be unstable to a distortion that this supercell can't hold."]}, "run_times": {"this_property": ["Our DFT code, HSE06 single point (8 atoms, 4×4×4 k-mesh): 12 s on 16 vCPUs (AMD EPYC).", "Our DFT code, r²SCAN single point with band energies (8 atoms, 5×5×5 k-mesh, bands at 4 k-points): 5 s on 4 vCPUs (AMD EPYC).", "Our DFT code, r²SCAN DFPT Γ-point phonons, permittivity and Born charges with their ground state (8 atoms, 4×4×4 k-mesh, further k-points of its own for the field's response): 27 s on 4 vCPUs (AMD EPYC).", "pydefect, finite-size charge corrections, 37 runs: 1 to 3 s each on 4 vCPUs, summing to 80 s.", "Its runs, timed or not, include those on the perfect crystal, and any on an element, but not those behind its hull of competing phases."]}}